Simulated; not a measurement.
{"formula": "CaMnSbO6", "space_group": "P-31c", "property": "Mössbauer parameters", "of": {"nucleus": "121Sb"}, "method": {"name": "r²SCAN", "program": "dft", "known_error": "In our tests its isomer shifts missed 16 measured ones by 0.5 mm/s on average, and its quadrupole couplings missed 83 measured ones of various elements, three of them Sb's, by 10% in the median."}, "notes": ["The parameters are for atoms at rest. Velocities are for the γ ray of 37.13 keV. They are calculated without the U, on the structure and in the magnetic order that r²SCAN+U gave. The coupling is eQVzz, for the ground level's tabulated quadrupole moment Q of −543 mb (Stone, IAEA, INDC(NDS)-0833, 2021).", "The hyperfine field rests on the calculated magnetic order, leaves out its orbital and dipolar parts, and isn't given as a value. At Sb in Pd₂MnSb it was 15% too large (Phys. Rev. C 13, OSTI 7362589).", "The isomer shift is against InSb, from the density at the nucleus by a straight line that is fitted to the measured shifts of 16 sites. In our tests that line put InSb itself at +0.47 mm/s, and not at zero. How well it ranks similar crystals hasn't been tested.", "Spin–orbit coupling is left out, which can move the gradients at and beside Sb. In our tests it moved some heavy elements' by next to nothing, and Bi's in Bi₂Se₃ by over half.", "The gradients are those of the magnetic state, whose order, uneven filling of the orbitals or slight distortion can give a site a gradient or an asymmetry that the structure's symmetry forbids.", "The remaining notes are on the crystal's structure and ground state.", "r²SCAN+U can choose the wrong magnetic order, or give one to a crystal that really has none."], "caution": "The crystal's structure or ground state is in some doubt; see the notes after the results.", "structure": {"cell": {"a": 5.114, "c": 9.931}, "sites": [["Ca", "2b", 0, 0, 0], ["Mn", "2c", "1/3", "2/3", 0.25], ["Sb", "2d", "2/3", "1/3", 0.25], ["O", "12i", 0.0134, 0.3758, 0.1432]], "relaxed_in": "r²SCAN+U (U = 1.7 eV on Mn)", "starting_structure": "a calculated one from the Alexandria database"}, "values": {"sites": {"Sb": {"isomer_shift_mm_per_s": 7.73, "quadrupole_coupling_mm_per_s": -2.19, "Vzz_1e21_V_per_m2": 5.0, "asymmetry": 0, "Vzz_axis": "along c", "contact_hyperfine_field_T": null}}}, "ground_state": {"method": "r²SCAN+U", "program": "dft", "energy_above_hull_meV_per_atom": 130, "magnetic_order": "ferromagnetic"}, "notes_on_the_results": {"notes": ["At Sb the calculation gives a contact hyperfine field of +35.6 T, counted as positive along the crystal's net spin moment.", "By Löwdin's projections, Sb's valence shell holds 0.99 s and 1.75 p electrons, of which the p orbital along the axis of Vzz holds 0.57 electrons, and the two across it 0.59 each on average. These counts move charge from anions to cations, so they compare only between sites with like neighbours, and to about 0.03 electron. In our tests an imbalance of under 0.2 electron followed the gradient poorly. In a few test crystals an s electron was worth about −19 mm/s of shift, and a p electron +1.", "The remaining notes are on the crystal's structure and ground state.", "The electrons with a U may settle in several states, and this is the lowest that a search found in this cell.", "The crystal comes out as a metal with its U, which suits insulators: a U favours moments, and an order of charges or orbitals that would open a gap can be missed."]}, "run_times": {"this_property": ["r²SCAN single point (18 atoms, 48 k-points, spin-polarised): 22 s on 4 vCPUs (AMD EPYC).", "r²SCAN single point, 2 runs (18 atoms, 500 k-points, spin-polarised): 38 to 45 s each on 16 vCPUs (AMD EPYC).", "r²SCAN single point with electric field gradients, 2 runs (18 atoms, spin-polarised): 35 s (500 k-points) and 58 s (1,183 k-points) on 16 vCPUs.", "Together these used 48 vCPU-minutes."]}}